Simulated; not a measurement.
{"formula": "La2CoSn2", "space_group": "C2/m", "property": "orbital make-up of the electronic states", "method": {"name": "r²SCAN, with Löwdin's projections of the states", "program": "our DFT code", "known_error": "In our tests on 61 crystals, our DFT code and VASP agreed within 0.05 eV on a centre and 1 point on a share nine times in ten, but another choice of orbitals often changes a share by 10 to 60% of itself, and typically moves a centre by 0.1 eV, or by 0.3 for an early metal's d and 0.7 for a metal's p."}, "notes": ["Our DFT code projects the states on free atoms' orbitals, made orthogonal by Löwdin's method, and our own script averages over energy, so counts and shares are approximate.", "A shell's centre is the mean energy of the middle 80% of its filled states, over all its element's atoms, and its marks are the means around their 10% and 90% points. Its count includes its share of the bonds, so a formally empty shell has one too.", "Energies are from the Fermi level, and states are counted down to −12 eV, or −17 for La 5d, Sn 5s and Sn 5p. A shell may have gaps between its marks, so its centre is a mean and needn't be a level. Weight in a distant band can pull a mark far out, and the centre too.", "Densities of states are of both spins, and are converged to about 5%, except beside narrow peaks and in dips. Those at the Fermi level are averaged over about 0.1 eV, so beside a steep edge they take in its tail.", "The rest of the states lies in shells that aren't named, such as most elements' outer s, or in no orbital, as between the atoms. Most metals' empty p shells aren't projected on, so their neighbours' counts and shares take in part of that weight.", "The d shell of La is wide enough to take in part of the neighbours' states, so its weight in the filled states and at the Fermi level can be too high.", "The f shell of La is empty in the free atom, so its count is mixed in from other states, and its weight in the filled states and at the Fermi level depends much on the projection.", "These states are calculated without spin–orbit coupling, which would split Sn 5p.", "The remaining notes are on the crystal's structure and ground state.", "r²SCAN puts the magnetic metals Cr, Fe and Co too low in energy beside many of their compounds, so one that has been made can seem unstable, most of all where that element is among its competing phases.", "r²SCAN can give a metal moments that are too large, or that the real one lacks, and can choose the wrong order."], "structure": {"cell": {"a": 11.621, "b": 4.671, "c": 11.555, "beta": 118.76}, "sites": [["La", "4i", -0.0226, 0, 0.158], ["La", "4i", 0.1946, 0, 0.6101], ["Co", "4i", 0.2626, 0, 0.1763], ["Sn", "4i", 0.349, 0, 0.9333], ["Sn", "4i", 0.4937, 0, 0.6239]], "relaxed_in": "r²SCAN", "starting_structure": "a calculated one from the Alexandria database"}, "values": {"filled_shells": {"La 5d": {"electrons_per_atom": 2.2, "centre_eV": -1.83, "lower_mark_eV": -6.0, "upper_mark_eV": -0.3}, "La 4f": {"electrons_per_atom": 0.1, "centre_eV": -1.27, "lower_mark_eV": -3.8, "upper_mark_eV": -0.3}, "Co 3d": {"electrons_per_atom": 7.7, "centre_eV": -1.99, "lower_mark_eV": -3.2, "upper_mark_eV": -0.7}, "Sn 5s": {"electrons_per_atom": 1.4, "centre_eV": -7.33, "lower_mark_eV": -8.4, "upper_mark_eV": -4.7}, "Sn 5p": {"electrons_per_atom": 2.9, "centre_eV": -2.04, "lower_mark_eV": -4.1, "upper_mark_eV": -0.6}}, "states_at_the_fermi_level_per_eV_per_atom": 0.32, "mean_states_per_eV_per_atom_in_ranges_from_the_fermi_level": {"−1.5 to 0 eV": 1.0, "−0.3 to 0 eV": 0.5, "0 to 0.3 eV": 0.44, "0 to 1.5 eV": 0.69}, "shares_at_the_fermi_level_percent": {"La 5d": 42, "Co 3d": 25, "Sn 5p": 22, "La 4f": 5, "Sn 5s": 1, "the rest": 5}, "states_at_the_fermi_level_per_eV_per_atom_of_its_element": {"La 5d": 0.33, "La 4f": 0.044, "Co 3d": 0.4, "Sn 5s": 0.008, "Sn 5p": 0.18}}, "ground_state": {"method": "r²SCAN", "program": "our DFT code", "energy_above_hull_meV_per_atom": 123, "magnetic_order": "antiferromagnetic"}, "notes_on_the_results": {"notes": ["Within 1.5 eV of the Fermi level the density of states, per eV and atom and averaged over about 0.1 eV, is highest (1.35) at −1.00 eV. Within 1.5 eV of the Fermi level it is lowest (0.32) at +0.05 eV."]}, "run_times": {"this_property": ["Our DFT code, r²SCAN single point with density of states (20 atoms, 192 k-points, 900-point k-mesh for the density of states, spin-polarised): 15 min on 16 vCPUs (Intel Xeon)."]}}